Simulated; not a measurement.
{"formula": "Sr2CaUN4", "space_group": "P2/m", "property": "orbital make-up of the electronic states", "method": {"name": "r²SCAN, with Löwdin's projections of the states", "program": "our DFT code", "known_error": "In our tests on 61 crystals, our DFT code and VASP agreed within 0.05 eV on a centre and 1 point on a share nine times in ten, but another choice of orbitals often changes a share by 10 to 60% of itself, and typically moves a centre by 0.1 eV, or by 0.3 for an early metal's d and 0.7 for a metal's p."}, "notes": ["Our DFT code projects the states on free atoms' orbitals, made orthogonal by Löwdin's method, and our own script averages over energy, so counts and shares are approximate.", "A shell's centre is the mean energy of the middle 80% of its filled states, over all its element's atoms, and its marks are the means around their 10% and 90% points. Its count includes its share of the bonds, so a formally empty shell has one too.", "What a shell has below the lowest energy that is counted, as in the 2s bands of N, O and F, is left out, so its count can be short.", "Energies are from the valence-band top, and states are counted down to −12 eV. A shell may have gaps between its marks, so its centre is a mean and needn't be a level. Weight in a distant band can pull a mark far out, and the centre too.", "In reality the 5f states of U are much changed by spin–orbit coupling and by correlation, which are left out, so their figures are only a rough guide.", "The shares of the highest filled and the lowest empty state are means over any states that are degenerate with them. Those within 0.3 eV can differ, since a flatter band nearby can outweigh that state.", "The rest of the states lies in shells that aren't named, such as most elements' outer s, or in no orbital, as between the atoms. Most metals' empty p shells aren't projected on, so their neighbours' counts and shares take in part of that weight.", "The empty d shells of Sr and Ca are projected on for the shares, and not for the counts.", "The d shells of Sr, Ca and U are wide enough to take in part of the neighbours' states, so their weight in the filled states can be too high.", "The remaining notes are on the crystal's structure and ground state.", "In our tests against measurement, r²SCAN bound U₂N₃ too strongly, by 0.12 to 0.15 eV per atom, though it had UN's formation energy right.", "The gap in r²SCAN is typically 20 to 30% too narrow, by our tests.", "With spin–orbit coupling a gap in r²SCAN is usually too narrow, so it needn't be nearer the real one than the gap without."], "values": {"filled_shells": {"U 6d": {"electrons_per_atom": 2.1, "centre_eV": -2.5, "lower_mark_eV": -3.6, "upper_mark_eV": -1.4}, "U 5f": {"electrons_per_atom": 2.6, "centre_eV": -1.36, "lower_mark_eV": -3.1, "upper_mark_eV": -0.6}, "N 2p": {"electrons_per_atom": 4.3, "centre_eV": -1.67, "lower_mark_eV": -2.9, "upper_mark_eV": -0.6}}, "shares_within_0.3_eV_of_the_valence_band_top_percent": {"N 2p": 73, "Sr 4d": 8, "U 5f": 7, "Ca 3d": 3, "the rest": 9}, "shares_within_0.3_eV_of_the_conduction_band_bottom_percent": {"U 5f": 85, "Sr 4d": 9, "Ca 3d": 2, "U 6d": 1, "N 2p": 1, "the rest": 1}, "shares_of_the_highest_filled_state_percent": {"N 2p": 88, "Sr 4d": 9, "the rest": 3}, "shares_of_the_lowest_empty_state_percent": {"U 5f": 89, "Sr 4d": 10, "N 2p": 1, "the rest": 1}}, "structure": {"cell": {"a": 6.061, "b": 3.627, "c": 6.25, "beta": 108.7}, "sites": [["Sr", "1a", 0, 0, 0], ["Sr", "1e", 0.5, 0.5, 0], ["Ca", "1f", 0, 0.5, 0.5], ["U", "1g", 0.5, 0, 0.5], ["N", "2m", 0.288, 0, 0.699], ["N", "2n", 0.2802, 0.5, 0.29]], "relaxed_in": "r²SCAN", "starting_structure": "a calculated one from the Alexandria database"}, "ground_state": {"method": "r²SCAN", "program": "our DFT code", "energy_above_hull_meV_per_atom": 24, "magnetic_order": "none"}, "run_times": {"this_property": ["Our DFT code, r²SCAN single point with density of states, 2 runs (8 atoms, 175 k-points, 1,500-point k-mesh for the density of states): 18 to 23 s each on 16 vCPUs (Intel Xeon).", "Of these, the runs added for the analysis of the shells (methods run: r²SCAN) used 6.1 vCPU-minutes.", "Of these, the runs added for the analysis of the band edges (methods run: r²SCAN) used 4.8 vCPU-minutes.", "A calculation may also rest on runs that weren't added for it."]}}